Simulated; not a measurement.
{"formula": "Zr3Pt3Zn2Al", "space_group": "Amm2", "property": "orbital make-up of the electronic states", "method": {"name": "r²SCAN, with Löwdin's projections of the states", "program": "our DFT code", "known_error": "In our tests on 61 crystals, our DFT code and VASP agreed within 0.05 eV on a centre and 1 point on a share nine times in ten, but another choice of orbitals often changes a share by 10 to 60% of itself, and typically moves a centre by 0.1 eV, or by 0.3 for an early metal's d and 0.7 for a metal's p."}, "notes": ["Our DFT code projects the states on free atoms' orbitals, made orthogonal by Löwdin's method, and our own script averages over energy, so counts and shares are approximate.", "A shell's centre is the mean energy of the middle 80% of its filled states, over all its element's atoms, and its marks are the means around their 10% and 90% points. Its count includes its share of the bonds, so a formally empty shell has one too.", "In our tests against measurement (in arXiv:1505.05245 and arXiv:2007.11150), r²SCAN put the d states of Zn and Cd 1.6 to 3.2 eV too high.", "Energies are from the Fermi level, and states are counted down to −12 eV, or −17 for Zr 4d, Zn 3d and Al 3p. A shell may have gaps between its marks, so its centre is a mean and needn't be a level. Weight in a distant band can pull a mark far out, and the centre too.", "Densities of states are of both spins, and are converged to about 5%, except beside narrow peaks and in dips. Those at the Fermi level are averaged over about 0.1 eV, so beside a steep edge they take in its tail.", "The rest of the states lies in shells that aren't named, such as most elements' outer s, or in no orbital, as between the atoms. Most metals' empty p shells aren't projected on, so their neighbours' counts and shares take in part of that weight.", "These states are calculated without spin–orbit coupling, which would split Pt 5d."], "structure": {"cell": {"a": 3.559, "b": 12.473, "c": 7.094}, "sites": [["Zr", "2a", 0, 0, 0], ["Zr", "4d", 0, 0.2033, 0.4111], ["Pt", "2a", 0, 0, 0.6004], ["Pt", "4e", 0.5, 0.163, 0.1138], ["Zn", "4e", 0.5, 0.1336, 0.739], ["Al", "2b", 0.5, 0, 0.3521]], "relaxed_in": "r²SCAN", "starting_structure": "a calculated one from the Open Quantum Materials Database"}, "values": {"filled_shells": {"Zr 4d": {"electrons_per_atom": 3.1, "centre_eV": -2.6, "lower_mark_eV": -5.8, "upper_mark_eV": -0.3}, "Pt 5d": {"electrons_per_atom": 9.0, "centre_eV": -4.08, "lower_mark_eV": -5.5, "upper_mark_eV": -2.7}, "Zn 3d": {"electrons_per_atom": 9.9, "centre_eV": -7.29, "lower_mark_eV": -7.5, "upper_mark_eV": -6.6}, "Al 3p": {"electrons_per_atom": 2.4, "centre_eV": -3.35, "lower_mark_eV": -6.6, "upper_mark_eV": -0.4}}, "states_at_the_fermi_level_per_eV_per_atom": 0.54, "mean_states_per_eV_per_atom_in_ranges_from_the_fermi_level": {"−1.5 to 0 eV": 0.56, "−0.3 to 0 eV": 0.54, "0 to 0.3 eV": 0.54, "0 to 1.5 eV": 0.56}, "shares_at_the_fermi_level_percent": {"Zr 4d": 53, "Pt 5d": 11, "Al 3p": 10, "the rest": 25}, "states_at_the_fermi_level_per_eV_per_atom_of_its_element": {"Zr 4d": 0.86, "Pt 5d": 0.18, "Zn 3d": 0.009, "Al 3p": 0.49}}, "ground_state": {"method": "r²SCAN", "program": "our DFT code", "energy_above_hull_meV_per_atom": 3, "magnetic_order": "none"}, "notes_on_the_results": {"notes": ["Within 1.5 eV of the Fermi level the density of states, per eV and atom and averaged over about 0.1 eV, is highest (1.03) at the upper end of that range. Within 1.5 eV of the Fermi level it is lowest (0.28) at +0.50 eV."]}, "run_times": {"this_property": ["Our DFT code, r²SCAN single point with density of states (9 atoms, 360 k-points, 2,178-point k-mesh for the density of states): 46 s on 16 vCPUs (AMD EPYC)."]}}